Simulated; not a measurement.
{"formula": "Nb2Au3", "space_group": "I4/mmm", "property": "Mössbauer parameters", "of": {"nucleus": "197Au"}, "method": {"name": "r²SCAN", "program": "dft", "known_error": "Those of linear gold(I) were 11 to 38% too small, and those of square-planar gold(III) up to 1.9 mm/s off, most of all where the measured one is near zero."}, "notes": ["Spin–orbit coupling is left out, which can move the gradients at and beside Au. In our tests it moved some heavy elements' by next to nothing, and Bi's in Bi₂Se₃ by over half.", "The line was fitted to shifts from −1.47 to +2.45 mm/s, so one outside that range may be further off."], "caution": "Some of these results are doubtful; see the notes after them.", "structure": {"cell": {"a": 2.909, "c": 20.624}, "sites": [["Nb", "4e", 0, 0, 0.3998], ["Au", "2a", 0, 0, 0], ["Au", "4e", 0, 0, 0.1974]], "relaxed_in": "r²SCAN", "starting_structure": "a calculated one from the Alexandria database"}, "values": {"sites": {"Au1": {"isomer_shift_mm_per_s": null, "quadrupole_splitting_mm_per_s": -1.83, "Vzz_1e21_V_per_m2": -17.3, "asymmetry": 0, "Vzz_axis": "along c"}, "Au2": {"isomer_shift_mm_per_s": null, "quadrupole_splitting_mm_per_s": -0.57, "Vzz_1e21_V_per_m2": -5.36, "asymmetry": 0, "Vzz_axis": "along c"}}}, "ground_state": {"method": "r²SCAN", "program": "dft", "energy_above_hull_meV_per_atom": 35, "magnetic_order": "none"}, "notes_on_the_results": {"notes": ["The parameters are for atoms at rest. Velocities are for the γ ray of 77.3 keV. The splitting has the sign of eQVzz, for the ground level's tabulated quadrupole moment Q of +547 mb (Stone, IAEA, INDC(NDS)-0833, 2021). A site's number counts its element's sites in the structure's order.", "At Au1 the isomer shift comes out as +4.01 mm/s.", "At Au2 the isomer shift comes out as +2.74 mm/s.", "At Au2, a coarser mesh of k-points changes the quadrupole splitting by 0.04 mm/s.", "By Löwdin's projections in the DFT code, Au1's d orbitals hold 9.52 electrons, and dxy + dx²−y² − (dxz + dyz)/2 − dz² is +0.06, with z along the axis of Vzz; Au2's d orbitals hold 9.62 electrons, and dxy + dx²−y² − (dxz + dyz)/2 − dz² is +0.03, with z along the axis of Vzz. These counts move charge from anions to cations, so they compare only between sites with like neighbours, and to about 0.03 electron. A positive imbalance makes Vzz more positive, but uneven p orbitals, which aren't counted, often outweigh it.", "The isomer shift is against a source in Pt, from the density at the nucleus by a straight line that is fitted to the measured shifts of 12 sites. It misses those by nearly a fifth of their range, so the shift isn't given as a value."]}, "run_times": {"this_property": ["r²SCAN single point with electric field gradients (5 atoms, 4,608 k-points): 44 s on 4 vCPUs (Intel Xeon).", "r²SCAN single point with electric field gradients on a coarser k-mesh as a check (5 atoms, 2,048 k-points): 33 s on 4 vCPUs (Intel Xeon).", "r²SCAN single point (5 atoms, 1,152 k-points): 11 s on 4 vCPUs (AMD EPYC).", "Together these used 5.9 vCPU-minutes."]}}